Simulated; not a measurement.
{"material": "amorphous Sn₄₀In₂₈Al₂₅Ga₇ oxide", "nominal_atomic_percent": {"Al": 9.26, "Ga": 2.59, "In": 10.37, "O": 62.96, "Sn": 14.81}, "how_its_cells_were_made": "The learned potential PET-MAD-S 1.6 cooled 6 melts of about 100 atoms (starting temperature 3500 to 4100 K) at 78 to 240 K/ps, with its pressure corrected to DFT's, to 45% of their starting temperature, and then to 300 K in a few ps. VASP, in r²SCAN+rVV10 without spin, then relaxed each glass's atoms and volume at 0 K. Springs kept the hot anions from pairing. So fast a quench leaves more disorder than a real glass has, and the composition may really crystallise or unmix.", "cell": "Number 5 of 6. One cell's values scatter about the glass's.", "atoms_in_the_cell": {"Al": 9, "Ga": 3, "In": 10, "O": 63, "Sn": 15}, "structure": {"method": "A learned potential's quench, last relaxed in r²SCAN+rVV10 by our DFT code.", "cubic_cell_side_angstrom": 10.697, "positions_angstrom": {"Al": [[4.07, 2.65, 6.62], [3.45, 4.59, 9.13], [2.56, 8.86, 2.33], [9.88, 1.13, 7.89], [6.08, 4.89, 7.27], [3.19, 5.61, 3.45], [4.2, 10.57, 0.28], [5.38, 0.42, 7.87], [7.02, 7.06, 5.47]], "Ga": [[5.53, 6.97, 2.9], [1.05, 4.0, 3.6], [9.51, 9.5, 5.31]], "In": [[1.79, 5.54, 6.81], [0.8, 6.39, 10.29], [2.93, 8.79, 8.05], [9.18, 4.68, 1.9], [0.75, 9.82, 10.5], [4.36, 0.7, 4.19], [10.68, 0.85, 2.72], [9.76, 8.28, 7.85], [9.14, 4.09, 5.61], [7.59, 1.16, 6.04]], "O": [[2.59, 4.24, 2.43], [9.26, 8.73, 3.51], [4.93, 5.42, 3.72], [10.59, 8.07, 5.88], [9.55, 6.67, 9.28], [10.46, 4.97, 7.03], [5.41, 1.13, 6.05], [0.93, 8.51, 8.86], [0.99, 1.34, 10.63], [7.79, 4.53, 7.39], [2.64, 7.45, 6.39], [5.55, 0.06, 9.86], [4.43, 7.8, 9.24], [8.15, 4.53, 10.57], [5.75, 6.55, 6.7], [8.48, 6.68, 1.86], [3.62, 1.15, 1.32], [5.99, 0.28, 2.78], [5.06, 9.44, 7.4], [9.63, 0.27, 9.61], [6.87, 6.57, 9.5], [2.15, 10.19, 6.54], [2.07, 7.81, 0.63], [7.13, 0.8, 8.05], [8.58, 0.73, 2.7], [0.9, 2.24, 4.0], [9.8, 1.95, 6.2], [3.64, 7.14, 2.62], [5.32, 3.83, 6.09], [10.04, 8.36, 0.55], [7.5, 5.5, 4.85], [1.36, 7.86, 3.4], [4.08, 5.27, 0.17], [7.45, 9.33, 0.99], [7.31, 3.9, 2.49], [3.14, 9.7, 3.88], [2.08, 5.15, 4.72], [4.12, 9.16, 1.28], [7.88, 7.89, 6.74], [7.9, 1.71, 0.31], [9.59, 10.26, 7.08], [0.33, 5.82, 1.61], [4.06, 1.59, 8.09], [5.26, 4.53, 8.77], [3.0, 3.88, 7.48], [2.88, 10.38, 9.71], [3.02, 1.94, 5.39], [9.23, 2.61, 8.7], [7.67, 2.75, 4.79], [5.94, 6.76, 1.13], [6.48, 8.02, 4.0], [7.79, 10.12, 5.0], [0.05, 4.26, 10.03], [7.81, 8.89, 9.15], [5.65, 3.09, 0.65], [0.33, 10.46, 4.61], [2.27, 5.92, 8.9], [2.96, 3.22, 10.17], [5.03, 2.63, 3.23], [1.17, 10.04, 1.85], [10.09, 4.72, 3.86], [0.98, 1.53, 7.82], [10.16, 2.77, 1.76]], "Sn": [[2.39, 1.6, 9.2], [1.16, 1.24, 5.79], [9.95, 2.36, 10.54], [10.35, 7.54, 2.38], [7.59, 0.05, 9.95], [9.27, 4.69, 8.72], [6.96, 1.97, 2.07], [3.8, 3.08, 1.37], [6.17, 4.91, 10.57], [1.71, 8.79, 5.18], [4.0, 7.3, 0.4], [8.15, 7.59, 0.09], [6.22, 7.97, 8.12], [6.22, 4.0, 4.26], [7.53, 9.68, 3.02]]}}, "density": {"method": "The volume that VASP's r²SCAN+rVV10 gave after the learned potential's quench.", "known_error": "It was 4% from the measured density (root mean square) in 45 oxide glasses and dense films.", "g_per_cm3": 5.95}, "thermal_conductivity": {"method": "Calculated by the harmonic theory of Allen and Feldman, in r²SCAN+rVV10 without spin, by our plane-wave PAW DFT code. That relaxed the cell's atoms again at its volume, to 0.003 eV/Å, and found its force constants by perturbation theory, at 500 eV and Γ. They were interpolated to 4×4×4 wavevectors, with the long-ranged forces of the Born charges. A mode's diffusivity sums its couplings to the others by the heat flux, and we gave that sum's delta function a Gaussian's standard deviation of 1.2 meV, which is four spacings of the lower half of the modes. The modes have Bose–Einstein statistics, and the structure is frozen at every temperature. Anharmonicity, the long free paths of sound waves, any electrons' heat and a film's interfaces are left out.", "known_error": "It usually reads low, and it failed its check on films. For about 55 bulk oxide glasses at room temperature, it gave a median 0.8 of the measured value, and 0.65 to 1.1 for eight in ten. About a quarter of those were measured as diffusivities, which we multiplied by our own heat capacities. For 19 oxide and nitride films the median was 0.8 too, but that range was 0.5 to 1.6, and it predicted the changes between one laboratory's films no better than assuming none. In–Zn and In–Ga–Zn oxides read 0.45 to 0.75, and no oxide of Hf or Zr could be checked. Other temperatures are nearly unchecked, and the cold values can be much lower still, as Si₃N₄'s was at 100 K.", "at_300_k_w_per_m_k": 0.799, "along_x_y_and_z_at_300_k_w_per_m_k": [0.803, 0.746, 0.848], "by_temperature_w_per_m_k": {"100 K": 0.409, "150 K": 0.559, "200 K": 0.667, "250 K": 0.744, "300 K": 0.799, "400 K": 0.867, "500 K": 0.905, "600 K": 0.928}}, "dielectric_response": {"method": "Perturbation theory in r²SCAN+rVV10 by our DFT code, on a shifted 2×2×2 mesh, with the ions' part from the harmonic modes at Γ. One soft mode can dominate that part in a cell.", "known_error": "These weren't themselves checked against measurements. In 356 oxide cells both constants were a median 2% above those of a method in VASP, whose static constant erred by about 25% against measured oxides. That one was 1.6 to 1.8 times too high for five of nine films with much La or Zr, and only 0.4 to 0.6 of the four highest measured constants, those of Nb₂O₅, SrTa₂O₆, LaLuO₃ and a bismuth borate.", "electronic_dielectric_constant": 3.93, "static_dielectric_constant": 12.3, "mean_born_charges_e": {"Al": 2.91, "Ga": 2.97, "In": 3.34, "O": -2.04, "Sn": 4.01}}, "notes_on_the_results": {"remarks": ["1 of the 6 melts showed Bragg peaks at first, and ended amorphous only when cooled again, faster."]}, "run_times": ["r²SCAN+rVV10 relaxation, perturbation theory with a field and Allen–Feldman sums in our DFT code (100 atoms): 605 s on 16 vCPUs (AMD EPYC)."]}